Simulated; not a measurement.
{"formula": "AlOCl", "space_group": "Pmmn", "property": "relaxed structure and ground state", "method": {"name": "r²SCAN+D4", "program": "dft", "in_general": "The crystal is relaxed with density functional theory in a plane-wave PAW code, using r²SCAN+D4, with spin. That is r²SCAN, a meta-GGA functional, with the D4 correction for dispersion forces. DFT starts from a learned potential's guess (PET-MAD or PET-OMat) where that lies near the starting structure, and from the starting structure too where the guess goes far. A few collinear magnetic orders are tried wherever a moment survives, and the relaxation keeps the starting symmetry unless such an order lowers it. All this is at 0 K, for perfectly ordered crystals, without zero-point energy, spin–orbit coupling or a Hubbard U. D4 adds an attraction between pairs of atoms, whose strength goes by their elements, their numbers of neighbours and their estimated charges, and a term for triples. For many elements the pairs' strength can change abruptly with the number of neighbours, which put steps of up to 40 meV per atom in the energies of their measured crystals as we scaled the cells. Such steps turned up with Be, Na, Mg, K, Ca, Cr, Mn, Fe, Co, Ni, Rb, Sr, Tc, Ru, Pd, In, Sn, Cs, Ba, Eu, Re, Os, Tl and Pb, though seldom with some of them. Smaller ones, of up to about 7 meV per atom, also turned up with some of the other elements, most often Mo and W."}, "values": {"volume_Å3_per_atom": 14.84, "density_g_per_cm3": 2.93, "formation_energy_eV_per_atom": -2.676, "band_gap_eV": 6.71, "least_direct_gap_eV": 6.96, "magnetic_order": "none"}, "structure": {"origin_choice": 2, "cell": {"a": 3.141, "b": 3.612, "c": 7.846}, "sites": [["Al", "2a", 0.25, 0.25, 0.1047], ["O", "2b", 0.25, 0.75, 0.0492], ["Cl", "2b", 0.25, 0.75, 0.6823]], "relaxed_in": "r²SCAN+D4", "starting_structure": "a calculated one from the Materials Project", "before_relaxation": {"space_group": "Pmmn", "origin_choice": 2, "cell": {"a": 3.141, "b": 3.619, "c": 7.926}, "sites": [["Al", "2a", 0.25, 0.25, 0.1036], ["O", "2b", 0.25, 0.75, 0.0486], ["Cl", "2b", 0.25, 0.75, 0.6856]]}}, "notes_on_the_results": {"notes": ["Relaxed AlOCl: space group Pmmn, 6 atoms in the primitive cell, 14.84 Å³ per atom, 2.93 g/cm³", "Neighbours: Al has 4 O (2 at 1.86 and 2 at 1.98 Å) and 2 Cl at 2.29 Å [AlO₄Cl₂ octahedron, angles 82 to 105°]. O has 4 Al (2 at 1.86 and 2 at 1.98 Å). Cl has 2 Al at 2.29 Å (86° apart). The shortest Al–Al distance is 2.90 Å.", "The strongest bonds, judged by their lengths, form layers, and the shortest contact between those is Cl–Cl at 3.73 Å.", "Formation energy: −2.676 eV per atom, from fcc Al (space group Fm-3m), O₂ molecules and Cl₂ molecules.", "Magnetism: no moments survive from a start with parallel spins.", "Band gap (r²SCAN+D4): 6.71 eV, indirect, from a point near k = (0.42, 0, 0.5) to Γ. The least direct gap is 6.96 eV, at Γ. Here k is in the reciprocal axes of the conventional cell."]}, "run_times": {"this_calculation": ["r²SCAN+D4 single point (6 atoms, 100 k-points, spin-polarised): 9 s on 4 vCPUs (Intel Xeon).", "r²SCAN+D4 relaxation, 2 runs (6 atoms): 15 s (100 k-points, 9 steps) and 21 s (400 k-points, 2 steps) on 4 vCPUs (Intel Xeon).", "r²SCAN+D4 single point with band energies, 2 runs (6 atoms, 100 k-points): 7 s (bands at 16 k-points) and 10 s (bands at 130 k-points) on 4 vCPUs (Intel Xeon).", "Together these used 4.1 vCPU-minutes."]}}